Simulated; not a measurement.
{"title": "The residual resistivity of amorphous Ir54Ta36N10", "composition, at.%": {"Ir": 54.3, "Ta": 35.7, "N": 10.0}, "series": ["The residual resistivity of amorphous Ir–Ta–N with Ir:Ta about 3:2", "The residual resistivity of amorphous Ir–Ta–N with about 10 at.% N"], "method": "The Kubo–Greenwood formula, summed by our own script on the levels and velocities of plane-wave PAW DFT in VASP 6.6.1, in r²SCAN, PBEsol and LDA, all on structures that PBEsol relaxed at 520 eV on 2×2×2 k-points. Each method has one self-consistent run on each cell, on 8 other inequivalent k-points, at 400 eV, with a Gaussian smearing of 0.1 eV and the PBE PAW datasets N, Ta and Ir. The runs have no spin, and no moments were tried. A periodic cell conducts perfectly by itself, so each one's conductivity, as a mean over directions, was summed with an added scattering rate η of 0.1 to 0.5 eV (a Lorentzian's half width), and fitted to 1/(ρ + aη) + cη. The result is the cells' mean ρ, and the extrapolation is our own. The atoms are at rest, so it leaves out phonons, as well as grain boundaries, surfaces, spin–orbit coupling and localisation beyond the cell.", "structures found by": "Three glasses of 140 atoms in a cube were quenched on the learned potential PET-MAD-XS, which has no spin, with every mass set to 40 u. Each random packing was held at 4200 K for 4 ps, cooled to 1260 K at a fixed volume, in 20 ps, and then further at zero pressure. The learned potential PET-MAD relaxed its atoms, and PBEsol then relaxed those and its volume. That is a far faster quench than any real one, and a deposited film may be less dense, differently ordered, partly crystalline or of several phases.", "our tests": "We haven't tested the size of the glass's cell, or the speed of its quench.", "lab check": "This method missed its lab check on glasses. r²SCAN (or PBEsol, for one with moments) was off by a factor of 1.5 on average, where our limit for passing is 1.35, against the measured resistivities of 14 amorphous alloys of transition metals with Si, Al or N. It was too low for 12 of them, and sevenfold too low for the richest in Si. It also put two of Ti with Si in the wrong order, among three pairs that differ only in composition. All were of two elements, only one had N, and none had Cu, Ru, Rh, Ir, B, C, O or two transition metals.", "results": {"r²SCAN": {"the residual resistivity, in µΩ·cm": 201, "the same from each cell alone, µΩ·cm": [197, 200, 208], "the same from η of 0.2 to 0.6 eV, µΩ·cm": 198, "states at the Fermi level, per eV and atom": 0.51}, "PBEsol": {"the residual resistivity, in µΩ·cm": 190, "the same from each cell alone, µΩ·cm": [186, 188, 195], "the same from η of 0.2 to 0.6 eV, µΩ·cm": 186, "states at the Fermi level, per eV and atom": 0.56}, "LDA": {"the residual resistivity, in µΩ·cm": 186, "the same from each cell alone, µΩ·cm": [183, 184, 190], "the same from η of 0.2 to 0.6 eV, µΩ·cm": 183, "states at the Fermi level, per eV and atom": 0.56}}, "the methods' range, as % of their mean": 8, "each element's rough share of the states at the Fermi level within the atoms' spheres, in r²SCAN, %": {"Ir": 63, "Ta": 35, "N": 2}, "the relaxed cells, in PBEsol": {"density, g/cm³": 18.7, "shortest and typical distance from an atom of the first element to the nearest of the second, Å": {"N–N": [2.44, 2.81], "N–Ta": [1.97, 2.03], "N–Ir": [1.97, 2.22], "Ta–Ta": [2.85, 3.04], "Ta–Ir": [2.42, 2.58], "Ir–Ir": [2.42, 2.62]}}, "the first cell": {"vectors, Å": [[12.85, 0.0, 0.0], [0.0, 12.85, 0.0], [0.0, 0.0, 12.85]], "atoms, Å": [["N", 11.09, 9.62, 6.55], ["N", 9.79, 8.12, 0.61], ["N", 8.91, 10.87, 7.19], ["N", 11.92, 7.84, 12.29], ["N", 0.15, 12.82, 7.69], ["N", 3.76, 3.53, 3.22], ["N", 10.99, 12.31, 5.84], ["N", 7.38, 3.69, 4.61], ["N", 8.2, 1.82, 0.17], ["N", 11.51, 0.77, 10.87], ["N", 0.18, 7.31, 2.05], ["N", 10.65, 7.64, 8.61], ["N", 10.32, 8.54, 3.85], ["N", 12.03, 6.98, 4.73], ["Ta", 8.22, 8.38, 12.15], ["Ta", 8.48, 7.15, 8.62], ["Ta", 8.88, 3.98, 9.11], ["Ta", 5.17, 0.43, 9.38], ["Ta", 11.09, 0.37, 3.95], ["Ta", 3.02, 2.81, 4.97], ["Ta", 2.45, 11.35, 5.11], ["Ta", 12.28, 8.75, 3.29], ["Ta", 0.16, 2.26, 11.49], ["Ta", 4.62, 9.64, 1.31], ["Ta", 8.65, 3.93, 0.28], ["Ta", 11.61, 12.54, 12.55], ["Ta", 2.0, 0.75, 7.2], ["Ta", 2.74, 8.16, 7.74], ["Ta", 4.92, 3.43, 9.28], ["Ta", 9.97, 6.49, 4.2], ["Ta", 0.87, 8.22, 0.27], ["Ta", 10.95, 9.62, 12.81], ["Ta", 9.46, 9.65, 5.36], ["Ta", 6.26, 12.57, 2.61], ["Ta", 6.24, 1.95, 5.09], ["Ta", 8.95, 0.16, 1.25], ["Ta", 10.02, 9.53, 8.29], ["Ta", 7.43, 5.22, 5.97], ["Ta", 0.13, 5.71, 3.34], ["Ta", 9.1, 2.92, 5.48], ["Ta", 9.46, 1.43, 11.41], ["Ta", 6.4, 11.7, 11.45], ["Ta", 2.33, 12.33, 2.2], ["Ta", 6.65, 9.4, 4.18], ["Ta", 8.99, 12.56, 6.08], ["Ta", 9.1, 9.05, 2.31], ["Ta", 0.3, 3.76, 8.73], ["Ta", 6.88, 10.36, 7.27], ["Ta", 4.31, 1.92, 2.04], ["Ta", 12.51, 11.07, 6.64], ["Ta", 2.08, 5.49, 6.34], ["Ta", 12.81, 12.45, 9.66], ["Ta", 8.65, 12.02, 9.17], ["Ta", 2.32, 4.25, 1.89], ["Ta", 5.17, 6.96, 5.81], ["Ta", 5.75, 4.32, 3.5], ["Ta", 2.68, 9.93, 10.48], ["Ta", 12.02, 7.77, 6.77], ["Ta", 10.98, 6.13, 12.76], ["Ta", 4.69, 6.36, 1.36], ["Ta", 6.32, 1.82, 12.18], ["Ta", 11.94, 7.92, 10.28], ["Ta", 11.73, 1.17, 6.71], ["Ta", 3.46, 3.28, 12.11], ["Ir", 2.74, 3.42, 7.82], ["Ir", 6.44, 5.43, 8.41], ["Ir", 10.97, 4.67, 2.21], ["Ir", 4.81, 4.33, 6.26], ["Ir", 11.15, 2.27, 0.57], ["Ir", 0.16, 11.32, 3.73], ["Ir", 6.8, 4.1, 11.0], ["Ir", 4.08, 0.53, 4.4], ["Ir", 11.45, 3.14, 4.65], ["Ir", 0.06, 4.26, 0.39], ["Ir", 6.31, 11.94, 5.14], ["Ir", 2.13, 1.95, 9.96], ["Ir", 10.96, 3.6, 7.32], ["Ir", 10.9, 5.7, 9.11], ["Ir", 2.27, 7.08, 2.26], ["Ir", 4.19, 7.93, 10.01], ["Ir", 7.01, 6.04, 12.79], ["Ir", 8.43, 4.44, 3.07], ["Ir", 9.02, 6.44, 1.6], ["Ir", 1.54, 12.78, 11.8], ["Ir", 0.08, 5.33, 10.87], ["Ir", 1.69, 7.4, 10.47], ["Ir", 4.54, 8.08, 3.4], ["Ir", 2.72, 7.68, 5.11], ["Ir", 7.01, 2.24, 1.98], ["Ir", 6.84, 0.4, 7.4], ["Ir", 2.83, 12.32, 9.44], ["Ir", 4.67, 5.72, 11.6], ["Ir", 1.1, 0.76, 4.73], ["Ir", 7.18, 10.76, 0.95], ["Ir", 0.91, 9.27, 5.33], ["Ir", 2.48, 10.55, 0.16], ["Ir", 4.54, 1.71, 7.08], ["Ir", 7.9, 7.92, 6.12], ["Ir", 12.39, 5.32, 5.93], ["Ir", 5.52, 4.0, 0.66], ["Ir", 4.45, 12.01, 7.15], ["Ir", 4.58, 9.62, 5.94], ["Ir", 2.23, 9.65, 2.85], ["Ir", 8.26, 0.87, 3.95], ["Ir", 2.3, 10.59, 7.54], ["Ir", 0.71, 3.01, 6.12], ["Ir", 2.17, 5.69, 12.57], ["Ir", 7.39, 1.61, 9.79], ["Ir", 9.87, 2.32, 2.7], ["Ir", 4.0, 0.8, 11.63], ["Ir", 8.46, 11.19, 3.57], ["Ir", 5.71, 9.28, 11.81], ["Ir", 9.71, 5.75, 6.65], ["Ir", 8.98, 5.89, 11.06], ["Ir", 10.69, 11.28, 2.07], ["Ir", 6.65, 7.14, 10.48], ["Ir", 3.43, 5.45, 4.03], ["Ir", 2.52, 4.65, 10.16], ["Ir", 10.88, 10.68, 10.24], ["Ir", 0.68, 6.4, 8.34], ["Ir", 10.65, 3.86, 11.21], ["Ir", 0.22, 2.9, 2.62], ["Ir", 3.86, 5.88, 8.36], ["Ir", 4.45, 10.87, 3.55], ["Ir", 5.83, 8.1, 8.06], ["Ir", 7.54, 9.68, 9.81], ["Ir", 3.43, 7.98, 12.51], ["Ir", 5.01, 10.56, 9.37], ["Ir", 12.73, 0.37, 1.9], ["Ir", 0.3, 10.46, 11.5], ["Ir", 7.0, 6.73, 3.73], ["Ir", 8.99, 11.44, 11.81], ["Ir", 0.18, 10.53, 1.31], ["Ir", 1.95, 1.82, 0.92], ["Ir", 11.3, 1.97, 9.33], ["Ir", 0.37, 9.71, 8.96], ["Ir", 6.71, 8.16, 1.5], ["Ir", 9.19, 1.58, 7.8], ["Ir", 4.65, 12.17, 0.73], ["Ir", 6.92, 3.0, 7.49]]}, "run_times": ["melting and quenching, on the learned potential PET-MAD-XS, 3 runs (140 atoms): 766 to 813 s each on 4 vCPUs (Intel Xeon).", "relaxations with the learned potential PET-MAD, and not DFT, 3 runs (140 atoms): 26 to 38 s each on 4 vCPUs (AMD EPYC).", "PBEsol relaxation, in VASP, 9 runs (140 atoms): 320 to 4,610 s each on 32 vCPUs (AMD EPYC).", "r²SCAN single point with optical matrix elements, in VASP, 3 runs (140 atoms): 1,823 to 2,587 s each on 32 vCPUs (AMD EPYC).", "PBEsol single point with optical matrix elements, in VASP, 3 runs (140 atoms): 908 to 1,895 s each on 32 vCPUs (AMD EPYC, Intel Xeon).", "LDA single point with optical matrix elements, in VASP, 3 runs (140 atoms): 1,086 to 1,345 s each on 32 vCPUs (AMD EPYC)."]}